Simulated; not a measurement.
{"formula": "Ca2Ir3Ge5", "space_group": "Ibam", "property": "Bader charges", "method": {"name": "r²SCAN, with Bader's analysis of the density", "program": "our DFT code", "known_error": "In our tests on over 100 crystals, our DFT code's and VASP's mean charges of an element differed by 0.01 e in the median, and by about 0.3 e at most, in perchlorates, where our DFT code's match a calculation with all the electrons."}, "notes": ["Sites are numbered by element in the order of the structure's list, and are given only where an element's atoms differ by 0.05 e or more.", "A Bader charge is not an oxidation state: in a salt it's usually smaller, and in an alloy it also counts how the atoms share the space.", "Our own script averages the atoms' charges, and gives any maximum of the density on a bond between two like atoms of a non-metal or metalloid to those atoms.", "Electrons between the atoms, as in an electride, count as an atom's unless the density has a maximum there.", "The values leave out spin–orbit coupling."], "values": {"mean_charges_e": {"Ca": 1.42, "Ir": -1.11, "Ge": 0.1}, "charges_of_unlike_sites_e": {"Ir1": -0.88, "Ir2": -1.22, "Ge1": 0.27, "Ge2": 0.05, "Ge3": 0.06}, "mean_basin_volumes_Å3": {"Ca": 13.1, "Ir": 23.1, "Ge": 17.1}}, "structure": {"cell": {"a": 10.086, "b": 12.151, "c": 5.906}, "sites": [["Ca", "8j", 0.229, 0.3635, 0], ["Ir", "4a", 0, 0, 0.25], ["Ir", "8j", 0.1042, 0.6424, 0], ["Ge", "4b", 0.5, 0, 0.25], ["Ge", "8g", 0, 0.2182, 0.25], ["Ge", "8j", 0.1658, 0.0958, 0]], "relaxed_in": "r²SCAN", "starting_structure": "a calculated one from the Alexandria database"}, "ground_state": {"method": "r²SCAN", "program": "our DFT code", "energy_above_hull_meV_per_atom": 3, "magnetic_order": "none"}, "run_times": {"this_property": ["Our DFT code, r²SCAN single point with Bader charges (20 atoms, 288 k-points): 50 s on 16 vCPUs (Intel Xeon)."]}}